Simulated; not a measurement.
{"step": "IrI2* → IrI* + I*", "face": "IrAl(110)", "about": "Part of a network of reactions for the thermal atomic layer deposition of IrAl on itself. The slab was cut from the crystal at rev-vdW-DF2's lattice (a = 3.006 Å), and is 6.5 Å thick, with its lowest 50% of atoms held and Al and Ir outermost. In rev-vdW-DF2 it had the lowest surface energy, by only 1 to 3%, of 8 endings of 5 low-index faces that aren't polar, each in its smallest cell, at chemical potentials midway between those of the film's equilibria with its two neighbouring solids. In rev-vdW-DF2's tests of this slab with Cl, CO and an adatom, a finer k-mesh than the energies' moved an energy of adsorption by up to 0.04 eV (2.2%), a wider cell (where the site was the same) by 0.02 eV (1.0%), and more held layers by 0.08 eV (4.1%), where the percentages are of those energies' mean size.", "method": "Plane-wave PAW DFT in our DFT code. rev-vdW-DF2 made the structures and vibrations, from starts that learned potentials proposed, and r²SCAN+rVV10, optB88-vdW and RPBE are single points on those structures. optB88-vdW is close kin to rev-vdW-DF2, so their agreement shows little, and RPBE has no dispersion, so it binds large fragments too weakly. A star marks what is adsorbed. Each fragment is alone in its cell on a clean face, where a film that grows is crowded and rough. Energies are electronic, with no zero-point energy unless they say so. The slab is Al32Ir32, with its lowest 32 atoms held, in a cell of 1.02 nm² by 22.5 Å, with a dipole correction. Its k-mesh is 2×2 shifted for structures and 3×3 for energies, which are extrapolated from a Gaussian smearing of 0.2 eV. Each energy had a search for lower electronic states. rev-vdW-DF2's also tested for a magnet, and the other methods have spin only where it found one. Wavenumbers are with the slab held still, so by the reduced mass the stretch of a bond to one of its atoms is too low, by up to about half where that atom is much the lighter. Reactants and products are each at their lowest found, and apart, from runs that aren't among those timed here. Atoms count as bonded within 1.22 times the sum of their covalent radii plus 0.1 Å, and hollows of different stacking aren't told apart.", "search": "The learned potential PET-MAD began 18 scans and 40 guesses with the bonds half made, and refined the lowest, which it also tried at 24 other places. Another learned potential climbed from 32 copies of the lowest tops. DFT tried 3 of the lowest paths, and a lower one may exist. Moves between sites and conformers are taken to be faster than the step. One calculator jumped between all these structures, which is the likely cause of any warning on its trajectory's energy.", "known_errors": ["Against 15 barriers of small molecules on Ru, Rh, Ir and NiAl, derived from measurements (three are those of functionals that match molecular beams, one of them RPBE), the mean absolute error was 0.41 eV (46% of the mean size) in rev-vdW-DF2, 0.50 (55%) in r²SCAN+rVV10, 0.35 (39%) in optB88-vdW and 0.16 (18%) in RPBE. On average rev-vdW-DF2 put the 7 from the gas 0.56 eV (77%) too low, the 5 splittings on the surface 0.29 eV (31%) too low and the 3 recombinations 0.28 eV (22%) too high. In rev-vdW-DF2, 29 differences between them of over 0.2 eV (0.87 on average) were 58% off, and 86% had the right sign. So rev-vdW-DF2 missed our pass mark (0.2 eV and 25%, with differences under 50% off and 85% right in sign). RPBE met it. Trends between faces are barely tested. No measured case had a halogen, a precursor or a large ligand, or was on Mo or a silicide.", "In all 26 whole reactions that were checked against tabulated enthalpies (of metal halides, carbonyls and RuO₄), all four methods put the way from the gaseous precursor to the film too far uphill, by a mean 1.6 to 1.9 eV a molecule (47% to 57% of the mean size). Their spread doesn't show this error, and how it's shared among the steps is unknown.", "A random 162 steps were searched again on PET-MAD alone, about three times as hard and from another seed. In rev-vdW-DF2 its top was over 0.1 eV lower (about 14% of a typical barrier) in 24, and that much higher in 11. Only 10 of the lower ones were converged saddles that lead to the products, and those were at most 0.5 eV lower.", "As a test of the program alone, VASP made r²SCAN+rVV10 single points on the same structures for 1099 steps of smaller fragments without spin. Its barriers differed from our DFT code's by a mean 0.004 eV (0.6% of their mean size), and by at most 0.03."], "outcome": "The top is a saddle that was converged on DFT's forces, with a negative curvature along its mode. DFT relaxations from its two sides gave the structures before and after it. Those could stop at 0.05 eV/Å, so either may be a shelf and no true minimum.", "top_above_the_reactants_eV": {"rev-vdW-DF2": 0.64, "r²SCAN+rVV10": 0.75, "optB88-vdW": 0.61, "RPBE": 0.67, "range": "0.14 eV, 21% of their mean size (0.14 eV without RPBE)"}, "reaction_energy_eV": {"rev-vdW-DF2": 0.45, "r²SCAN+rVV10": 0.54, "optB88-vdW": 0.4, "RPBE": 0.23, "range": "0.31 eV, 77% of their mean size (0.14 eV without RPBE)", "signs": "agree"}, "rates": {"about": "By transition-state theory, at kT/h over the highest in free energy of the top and the two sides, with no tunnelling, diffusion or count of equivalent paths. Where two fragments meet, a constant is per site, and is to be multiplied by both coverages. The adsorbate's atoms vibrate harmonically on a rigid slab, with imaginary modes and those under 50 cm⁻¹ raised to that, which understates the entropy of what is loosely bound.", "°C": [200, 300, 400], "forward": {"rev-vdW-DF2_zero_point_change_to_the_top_eV": -0.01, "rev-vdW-DF2_prefactor_over_the_top_at_300_°C_per_s": "4.5e+12", "log10_rate_constant_per_s": {"rev-vdW-DF2": [5.9, 7.1, 8.0], "r²SCAN+rVV10": [4.8, 6.2, 7.1], "optB88-vdW": [6.2, 7.4, 8.2], "RPBE": [5.6, 6.9, 7.7], "range": [1.4, 1.2, 1.1], "range_without_RPBE": [1.4, 1.2, 1.1]}}, "backward": {"rev-vdW-DF2_zero_point_change_to_the_top_eV": -0.01, "rev-vdW-DF2_prefactor_over_the_top_at_300_°C_per_s": "2.2e+12", "log10_rate_constant_per_s": {"rev-vdW-DF2": [10.3, 10.7, 11.0], "r²SCAN+rVV10": [10.2, 10.6, 10.9], "optB88-vdW": [10.1, 10.5, 10.8], "RPBE": [7.8, 8.6, 9.2], "range": [2.5, 2.1, 1.8], "range_without_RPBE": [0.2, 0.2, 0.2]}}}, "in_rev-vdW-DF2": {"apart": {"IrI2*": "Ir to 2 Al and 2 Ir; I to 1 Ir (×2)", "IrI*": "Ir to 2 Al and 2 Ir", "I*": "I to 1 Al and 2 Ir"}, "along_the_path": {"before": {"eV_against_the_top_on_the_structures_mesh": -0.08, "parting_Ir1–I2_Å": 2.8, "bonded": "Ir to 2 Al and 2 Ir; I to 1 Al and 1 Ir (×2)"}, "top": {"eV_against_the_top_on_the_structures_mesh": 0.0, "parting_Ir1–I2_Å": 3.33, "bonded": "Ir to 2 Al and 2 Ir; I to 1 Al and 1 Ir (×2)"}, "after": {"eV_against_the_top_on_the_structures_mesh": -0.29, "parting_Ir1–I2_Å": 5.04, "bonded": "Ir to 2 Al and 2 Ir; I to 1 Al and 2 Ir; I to 1 Al and 1 Ir"}}, "at_the_top": {"bonds_to_the_slab_Å": {"Ir1–Al(s)": [2.32, 2.37], "Ir1–Ir(s)": [2.74, 2.75], "I2–Ir(s)": [2.74], "I2–Al(s)": [3.11], "I3–Ir(s)": [2.8], "I3–Al(s)": [3.16]}, "own_bonds_Å": {"Ir1–I3": 2.72}, "bader_charge_e": -1.41, "bader_charges_e": {"Ir1": -1.07, "I2": -0.24, "I3": -0.1}, "work_function_eV": {"clean": 5.22, "with_it": 5.08}, "d_band_centre_of_the_bonded_atoms_when_clean_eV": -1.69, "largest_move_of_a_slab_atom_Å": 0.26, "wavenumbers_cm-1": "22i 39 42 56 93 106 117 129 143", "structure_Å": "Ir1 0.00 0.00 1.51; I2 0.53 3.15 2.43; I3 -2.46 -0.67 2.44; Al(s) 1.08 1.40 -0.08; Al(s) -0.82 -1.40 -0.16; Ir(s) 1.84 -1.17 -0.17; Ir(s) -1.66 1.29 -0.25; Ir(s) 0.04 3.79 -0.19; Ir(s) -3.41 -1.13 -0.15"}}, "run_times": ["a search for a fragment's poses with the learned potential PET-MAD (67 atoms): 139 s on 16 vCPUs (AMD EPYC).", "a search for a step's saddles with the learned potential PET-MAD (67 atoms): 241 s on 16 vCPUs (AMD EPYC).", "rev-vdW-DF2 search for a saddle and its ends in our DFT code, with the learned potential PET-MAD choosing the steps (67 atoms): 1,040 s on 16 vCPUs (Intel Xeon).", "rev-vdW-DF2 relaxation of a slab in our DFT code (64 atoms): 18 s on 16 vCPUs (AMD EPYC).", "rev-vdW-DF2 single point on a slab in our DFT code, with a search for lower electronic states, 3 runs (64 to 67 atoms): 18 to 208 s each on 16 vCPUs (AMD EPYC).", "r²SCAN+rVV10 single point on a slab in our DFT code, with a search for lower electronic states, 2 runs (64 to 67 atoms): 67 to 100 s each on 16 vCPUs (AMD EPYC).", "optB88-vdW single point on a slab in our DFT code, with a search for lower electronic states, 2 runs (64 to 67 atoms): 24 to 48 s each on 16 vCPUs (AMD EPYC, Intel Xeon).", "RPBE single point on a slab in our DFT code, with a search for lower electronic states, 2 runs (64 to 67 atoms): 18 to 28 s each on 16 vCPUs (AMD EPYC, Intel Xeon).", "searches for saddles and their ends with a learned potential, and not DFT (67 atoms): 30 s on one shared H100.", "rev-vdW-DF2 force constants of an adsorbate by finite differences in our DFT code (67 atoms): 143 s on 16 vCPUs (AMD EPYC)."]}